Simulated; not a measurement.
{"formula": "Ni3Ga2", "space_group": "R-3m", "property": "plasma frequency and Fermi velocity", "method": {"name": "r²SCAN", "program": "The DFT code and BoltzTraP2 26.3.1", "known_error": "In our tests on 28 metals, its plasma frequencies missed the measured ones by 13% in the median and were mostly too high, most of all in the magnets Fe and FeSn, at 1.7 and 2.6 times the measured."}, "notes": ["BoltzTraP2 interpolated the bands from 423 irreducible k-points. The sums over the Fermi surface are at 300 K, without spin–orbit coupling. The plasma frequency is Drude's, unscreened. All electrons are taken to have one mean free path λ, which isn't calculated. Correlations that make electrons heavier are left out."], "values": {"plasma_frequency_eV": 4.96, "rms_fermi_velocity_1e5_m_per_s": 5.55, "resistivity_times_mean_free_path_1e-16_ohm_m2": 11.6, "lowest_plasma_frequency_eV": 3.96, "highest_plasma_frequency_eV": 5.39, "resistivity_times_mean_free_path_along_best_axis_1e-16_ohm_m2": 10.0, "resistivity_times_mean_free_path_along_worst_axis_1e-16_ohm_m2": 16.9}, "structure": {"cell": {"a": 3.951, "c": 12.941}, "sites": [["Ni", "3a", 0, 0, 0], ["Ni", "6c", 0, 0, 0.206], ["Ga", "6c", 0, 0, 0.4002]], "relaxed_in": "r²SCAN", "starting_structure": "a calculated one from the Alexandria database"}, "ground_state": {"method": "r²SCAN", "program": "dft", "energy_above_hull_meV_per_atom": 78, "magnetic_order": "none"}, "notes_on_the_results": {"notes": ["The plasma frequency is 5.39 eV in the ab plane and 3.96 along c, with a root mean square of 4.96. On their own k-mesh, these sums have 0.36 states per eV and atom at the Fermi level.", "The resistivity times λ is 10.0 × 10⁻¹⁶ Ω m² in the ab plane and 16.9 along c, with a harmonic mean of 11.6."]}, "run_times": {"this_property": ["r²SCAN single point with band energies, 3 runs (5 atoms, 800 k-points): from 20 s (bands at 165 k-points) to 31 s (bands at 423 k-points) on 4 vCPUs (Intel Xeon), summing to 77 s.", "BoltzTraP2, band interpolation and Boltzmann transport, 2 runs (5 atoms, 4 bands): 10 s (165 irreducible k-points) and 10 s (423 irreducible k-points) on 4 vCPUs (AMD EPYC).", "Together these used 6.5 vCPU-minutes."]}}